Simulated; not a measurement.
{"formula": "BiO(NO3)", "space_group": "Pcca", "property": "spin–orbit splittings at the band edges", "method": {"name": "r²SCAN with spin–orbit coupling", "program": "dft", "known_error": "In our tests on 11 semiconductors with no atom heavier than tellurium, r²SCAN's split-off energies were typically 5% under the measured ones (in Carrier and Wei, arXiv:cond-mat/0403409), while its gaps are usually too narrow, and its spin splittings have had only one test against measurement (Sakano et al., arXiv:1205.3005)."}, "notes": ["The bands, and so the gap, were made self-consistent with spin–orbit coupling, with no atom moved.", "The crystal has an inversion, which with time reversal keeps every level twofold, so no band's spins are split.", "Coordinates of k are in the reciprocal axes of the conventional cell.", "The remaining notes are on the crystal's structure and ground state.", "Without spin–orbit coupling, a wide gap in r²SCAN+rVV10 of an oxide of Bi is typically within about 10% of the measured edge of absorption.", "With spin–orbit coupling a gap in r²SCAN+rVV10 is usually too narrow, so it needn't be nearer the real one than the gap without."], "values": {"r²SCAN_gap_without_the_coupling_eV": 3.08, "r²SCAN_gap_with_the_coupling_eV": 2.49, "valence_top_at": "near k = (0.33, 0, 0)", "conduction_bottom_at": "near k = (0, 0.5, 0.12)", "valence_spin_splitting_meV": 0, "valence_spin_splitting_coefficient_α_eV_Å": 0, "conduction_spin_splitting_meV": 0, "conduction_spin_splitting_coefficient_α_eV_Å": 0}, "structure": {"cell": {"a": 5.63, "b": 9.223, "c": 5.646}, "sites": [["Bi", "4c", 0, 0.1321, 0.25], ["N", "4c", 0, 0.6366, 0.25], ["O", "4c", 0, 0.5067, 0.25], ["O", "4d", 0.25, 0, 0.0141], ["O", "8f", 0.1351, 0.2896, 0.8878]], "relaxed_in": "r²SCAN+rVV10", "starting_structure": "a guess, made by putting other elements into another crystal's structure, and relaxing or resizing it with learned potentials"}, "ground_state": {"method": "r²SCAN+rVV10", "program": "dft", "energy_above_hull_meV_per_atom": 0, "magnetic_order": "none"}, "notes_on_the_results": {"notes": ["Without the coupling, neither edge is a threefold level that lies clear of the other bands, so no split-off energy is given."]}, "run_times": {"this_property": ["r²SCAN single point (24 atoms, 36 k-points): 14 s on 4 vCPUs (AMD EPYC).", "r²SCAN single point (24 atoms, 150 k-points): 9 s on 16 vCPUs (AMD EPYC).", "r²SCAN single point with band energies, 3 runs (24 atoms, 36 k-points): from 8 s (bands at 50 k-points) to 10 s (bands at 44 k-points) on 16 vCPUs (AMD EPYC), summing to 28 s.", "r²SCAN+SOC single point with band energies (24 atoms, 36 k-points, with a search for the band edges over many further k-points): 20 s on 16 vCPUs (AMD EPYC).", "Together these used 16 vCPU-minutes."]}}